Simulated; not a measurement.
{"formula": "LiHCl2", "space_group": "Cm", "property": "spin–orbit splittings at the band edges", "method": {"name": "r²SCAN with spin–orbit coupling", "program": "dft", "known_error": "In our tests on 11 semiconductors with no atom heavier than tellurium, r²SCAN's split-off energies were typically 5% under the measured ones (in Carrier and Wei, arXiv:cond-mat/0403409), while its gaps are usually too narrow, and its spin splittings have had only one test against measurement (Sakano et al., arXiv:1205.3005)."}, "notes": ["The bands, and so the gap, were made self-consistent with spin–orbit coupling, with no atom moved.", "The remaining notes are on the crystal's structure and ground state.", "The gap of a halide in r²SCAN+rVV10 is typically 25 to 35% too narrow, by our tests."], "structure": {"cell": {"a": 6.631, "b": 3.895, "c": 6.775, "beta": 119.38}, "sites": [["Li", "2a", 0, 0, 0], ["H", "2a", 0.255, 0, 0.5591], ["Cl", "2a", 0.2802, 0, 0.8828], ["Cl", "2a", 0.3102, 0, 0.3965]], "relaxed_in": "r²SCAN+rVV10", "starting_structure": "a calculated one from the Alexandria database"}, "values": {"r²SCAN_gap_without_the_coupling_eV": 6.48, "r²SCAN_gap_with_the_coupling_eV": 6.46, "valence_top_at": "Γ", "conduction_bottom_at": "Γ", "valence_spin_splitting_meV": 0, "valence_spin_splitting_coefficient_α_eV_Å": 0.07, "conduction_spin_splitting_meV": 0, "conduction_spin_splitting_coefficient_α_eV_Å": "under 0.05"}, "ground_state": {"method": "r²SCAN+rVV10", "program": "dft", "energy_above_hull_meV_per_atom": 38, "magnetic_order": "none"}, "notes_on_the_results": {"notes": ["Without the coupling, neither edge is a threefold level that lies clear of the other bands, so no split-off energy is given.", "Spins at the valence edge: the band's two branches lie within 1 meV of each other. Near Γ they part by 2αk, with a linear coefficient α of 0.07 eV Å along [2 0 −3], under 0.05 along [0 1 0], and next to nothing at right angles to both. The spins keep mostly to one axis, along [0 1 0]. Their component along it makes up 91% of their squared length, with each direction of k weighted by its splitting squared. Rashba's pattern makes up 78% of the spins' squared length, with the same weights.", "Spins at the conduction edge: the band's two branches lie within 1 meV of each other. Near Γ they have no splitting that is linear in k, or one with a coefficient under 0.05 eV Å. The fit gives about 0.013, which is too small to be resolved here."]}, "run_times": {"this_property": ["r²SCAN single point, 2 runs (4 atoms): 7 s (120 k-points) and 15 s (600 k-points) on 4 vCPUs (Intel Xeon).", "r²SCAN single point with band energies, 2 runs (4 atoms, 120 k-points): 8 s (bands at 13 k-points) and 14 s (bands at 232 k-points) on 4 vCPUs (Intel Xeon).", "r²SCAN+SOC single point with band energies (4 atoms, 120 k-points, with a search for the band edges over many further k-points): 8 s on 16 vCPUs (Intel Xeon).", "Together these used 5.1 vCPU-minutes."]}}